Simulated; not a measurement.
{"formula": "CaYAgSe3", "space_group": "P2_1/m", "property": "lattice thermal conductivity", "of": {"temperature_K": 600}, "method": {"name": "the phonons' Boltzmann equation with three-phonon, four-phonon and isotope scattering, and wave-like tunnelling between branches, on forces from r²SCAN", "program": "The DFT code, phono3py 4.13 and FourPhonon 1.3, with our own scripts for the force constants", "known_error": "In our tests near 300 K, some in PBEsol, crystals that were too anharmonic for this method or had imaginary modes came out at 0.3 to 4 times the measured value."}, "notes": ["The crystal is taken as perfectly ordered, and any mixing of its elements on one kind of site, as in a solid solution, would usually lower the conductivity, and greatly if their masses differ widely.", "An element's sites are numbered in the order in which the structure lists them.", "Wavevectors q are in the reciprocal axes of the conventional cell.", "The remaining notes are on the crystal's structure and ground state.", "r²SCAN puts Cu's and Ag's filled d levels too high, so such a compound's gap is typically 0.6 to 1.1 eV too narrow, and can close."], "caution": "Some of these results are doubtful; see the notes after them.", "structure": {"cell": {"a": 8.201, "b": 4.078, "c": 9.202, "beta": 103.26}, "sites": [["Ag", "2e", 0.0927, 0.25, 0.0823], ["Ca", "2e", 0.1974, 0.25, 0.7452], ["Y", "2e", 0.6759, 0.25, 0.6703], ["Se", "2e", 0.0877, 0.25, 0.3667], ["Se", "2e", 0.5743, 0.25, 0.3467], ["Se", "2e", 0.7312, 0.25, 0.9915]], "relaxed_in": "r²SCAN", "starting_structure": "a calculated one from the Open Quantum Materials Database"}, "values": {"conductivity_W_per_m_K": null}, "ground_state": {"method": "r²SCAN", "program": "dft", "energy_above_hull_meV_per_atom": 39, "magnetic_order": "none"}, "notes_on_the_results": {"notes": ["The conductivity isn't settled, since at 600 K the calculated widths of its phonons are on average 10.3% of their frequencies, and we trust this perturbation theory only up to 8%. The fitted force constants give no imaginary phonon.", "The solution itself came to 0.69 W/(m K), as a mean over directions. That and the figures below may be far off, and count as no values. In our tests, crystals that were too anharmonic mostly came out at 0.4 to 0.9 times their measured conductivities, but CuI at 4 times. The force constants were fitted to the forces in 118 randomly displaced supercells, with Born charges found by perturbation theory with r²SCAN.", "By direction, the solution came to 0.65 W/(m K) along a, 0.85 along b and 0.55 along c, and its principal values are 0.54, 0.69 and 0.85. The lowest lies 15° from c.", "The heat capacity is 1.64 MJ/(m³ K). In displacements as large as classical thermal motion's, the cubic forces are 30% of the harmonic ones. The strongest bonds set that figure, which says little of a loosely held atom. Over all the modes, most of which carry little heat, the phonons' widths are on average 10.3% of their frequencies. Four-phonon collisions make 23% of the scattering of those that carry the heat.", "Half of the heat is carried by phonons below 30 cm⁻¹, and nine tenths below 154, in a spectrum that reaches 233. Half is carried by free paths of over 7.9 nm, in modes that hold 0.59% of the heat capacity. Half is carried by phonons that are faster than 2.0 km/s, and half by those that live longer than 3.9 ps. These medians follow whichever modes still carry the heat, so more scattering can raise them.", "By frequency, in steps of 20 cm⁻¹ from zero, the shares of the heat are 26, 35, 7, 7, 4, 4, 5, 3, 2 and 3%, with 4% above 200. By branch, counted from the lowest at each wavevector, the first 6 carry 23, 25, 17, 1, 3 and 3%, and the other 30 together 28%.", "These are the 8 modes with the largest shares of the heat on this mesh of 735 wavevectors, each with its number of equivalent wavevectors, its frequency, speed and lifetime, and their joint share: branch 1 at q = (1/7, 0, 0), ×2, 13 cm⁻¹, 2.3 km/s, 44 ps, 4.1%; branch 2 at q = (0, 0, 1/7), ×2, 12 cm⁻¹, 2.2 km/s, 56 ps, 4.0%; branch 2 at q = (1/7, 1/15, 0), ×4, 18 cm⁻¹, 2.1 km/s, 26 ps, 3.3%; branch 3 at q = (0, 1/15, 0), ×2, 24 cm⁻¹, 4.2 km/s, 12 ps, 3.3%; branch 3 at q = (1/7, 0, 0), ×2, 20 cm⁻¹, 3.1 km/s, 16 ps, 2.5%; branch 2 at q = (1/7, 1/15, −1/7), ×4, 21 cm⁻¹, 2.2 km/s, 16 ps, 2.1%; branch 3 at q = (0, 1/15, 1/7), ×4, 30 cm⁻¹, 3.8 km/s, 5.0 ps, 1.9%; branch 1 at q = (1/7, 1/15, 0), ×4, 17 cm⁻¹, 2.2 km/s, 13 ps, 1.8%. The modes nearest Γ also stand for the longer waves that the mesh misses, so their shares, and those of the lowest frequencies, depend on the mesh. The four-phonon rates are sampled at random, so the lifetime and share of a mode that is scattered mostly that way can be far off.", "It would be 20% higher without four-phonon scattering, the same with one isotope of each element, and the same by relaxation times. Tunnelling between modes gives 38% of it, or 0.26 W/(m K), which is left out of the shares of the heat above. Our own correction for the longest sound waves, which phono3py's mesh samples poorly, gives 9% of the conductivity. In grains of 100 nm, whose walls scatter every phonon, it is 0.62 W/(m K), or 90% as much. That includes 0.26 W/(m K) of tunnelling, which was calculated again with the walls' scattering added to the modes' widths. Of the heat in those grains, tunnelling aside, half is carried below 35 cm⁻¹ and nine tenths below 167, and the lowest three branches carry 59%. With tunnelling, the conductivity within such a grain is 0.57 W/(m K) along a, 0.79 along b and 0.47 along c. Tunnelling isn't calculated again for the mean values without four-phonon scattering and with one isotope of each element, but is held at 0.26 W/(m K).", "By the fitted force constants, the lowest optical mode at Γ is 50 cm⁻¹, moving the atoms mostly along a, with 47% of its kinetic energy on Ag and 34% on Se (13% on Se1 and 12% on Se3); and the lowest mode of the waves that double the cell, at q = (1/2, 0, 1/2), is 19 cm⁻¹, with 47% of its kinetic energy on Se (24% on Se3 and 12% on Se2), 31% on Ag and 17% on Y. Under 40 cm⁻¹ the fit can be off by tens of cm⁻¹, and can hide a weak instability. A mode can be low because its atoms are heavy, so these shares needn't show which atom is held most loosely.", "At 600 K its phonons are strongly damped. Heat then also shifts their frequencies, which is left out, and can change the value by a third or more.", "A separate calculation of its harmonic spectrum, by frozen waves, found no imaginary mode at its own wavevectors.", "The remaining notes are on the crystal's structure and ground state.", "The crystal's relaxation moved far from the starting structure."]}, "run_times": {"this_property": ["Drawing of randomly displaced supercells: 3 s on 4 vCPUs (AMD EPYC).", "r²SCAN single point, 88 runs: from 8 s (60 atoms, 4 k-points) to 52 s (60 atoms, 18 k-points) on 16 vCPUs, summing to 27 min.", "r²SCAN single point, 34 runs: from 33 s to 57 s (both of those: 36 atoms, 2×2×2 k-mesh) on 4 vCPUs (Intel Xeon), summing to 23 min.", "r²SCAN DFPT permittivity and Born charges with their ground state (12 atoms, 80 k-points, further k-points of its own for the field's response): 2.3 min on 16 vCPUs (Intel Xeon).", "phono3py and FourPhonon, phonon Boltzmann transport with three-phonon scattering and randomly sampled four-phonon processes, after a fit of force constants to given forces (12 atoms, 735 three-phonon q-points): 4.8 min on 16 vCPUs (AMD EPYC).", "Together these used 11 vCPU-hours."]}}